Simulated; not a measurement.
{"formula": "SrMgCuZn2", "space_group": "Imm2", "property": "electric field gradients and quadrupole couplings", "method": {"name": "r²SCAN", "program": "dft", "known_error": "In our tests on 74 crystals, 83 quadrupole couplings of various elements lay typically 10% from the measured ones, and within 25% four times in five, though small ones can be far off."}, "notes": ["The gradients are for atoms at rest. Vzz is the tensor's principal value of largest size. A coupling is the size of eQVzz/h, for the isotope's tabulated quadrupole moment Q (Stone, IAEA, INDC(NDS)-0833, 2021). A site's number counts its element's sites in the structure's order."], "caution": "Some of these results are doubtful; see the notes after them.", "structure": {"cell": {"a": 4.208, "b": 4.282, "c": 11.62}, "sites": [["Sr", "2a", 0, 0, 0], ["Mg", "2b", 0, 0.5, 0.2441], ["Cu", "2a", 0, 0, 0.6076], ["Zn", "2a", 0, 0, 0.3906], ["Zn", "2b", 0, 0.5, 0.7398]], "relaxed_in": "r²SCAN", "starting_structure": "a calculated one from the Alexandria database"}, "values": {"sites": {"Sr": {"Vzz_1e21_V_per_m2": 3.11, "asymmetry": 0.28, "isotope": "87Sr", "quadrupole_coupling_size_MHz": 22.9, "highest_NQR_line_MHz": 3.8}, "Mg": {"Vzz_1e21_V_per_m2": -0.37, "asymmetry": 0.55, "isotope": "25Mg", "quadrupole_coupling_size_MHz": 1.8, "highest_NQR_line_MHz": 0.513}, "Cu": {"Vzz_1e21_V_per_m2": 2.65, "asymmetry": 0.59, "Vzz_axis": "along a", "isotope": "63Cu", "quadrupole_coupling_size_MHz": 14.1, "highest_NQR_line_MHz": 7.46}, "Zn1": {"Vzz_1e21_V_per_m2": -3.22, "asymmetry": 0.02, "isotope": "67Zn", "quadrupole_coupling_size_MHz": 9.49, "highest_NQR_line_MHz": 2.85}, "Zn2": {"Vzz_1e21_V_per_m2": 1.54, "asymmetry": 0.59, "isotope": "67Zn", "quadrupole_coupling_size_MHz": 4.56, "highest_NQR_line_MHz": 1.29}}}, "ground_state": {"method": "r²SCAN", "program": "dft", "energy_above_hull_meV_per_atom": 69, "magnetic_order": "none"}, "notes_on_the_results": {"notes": ["By Löwdin's projections, Cu's d orbitals hold 9.82 electrons, and dxy + dx²−y² − (dxz + dyz)/2 − dz² is 0.00, with z along the axis of Vzz. These counts move charge from anions to cations, so they compare only between sites with like neighbours, and to about 0.03 electron. A positive imbalance makes Vzz more positive, but uneven p orbitals, which aren't counted, often outweigh it.", "At Sr, Mg, Zn1 and Zn2, a coarser mesh of k-points may change the gradient by up to a quarter, or by 0.04 × 10²¹ V/m² where it is small."]}, "run_times": {"this_property": ["r²SCAN single point with electric field gradients (5 atoms, 3,840 k-points): 28 s on 16 vCPUs (AMD EPYC).", "r²SCAN single point with electric field gradients (5 atoms, 1,920 k-points): 55 s on 4 vCPUs (AMD EPYC).", "r²SCAN single point (5 atoms, 864 k-points): 34 s on 4 vCPUs (AMD EPYC).", "Together these used 13 vCPU-minutes."]}}